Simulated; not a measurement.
{"formula": "BaGa3Al4", "space_group": "P4/mmm", "property": "optical response and colour of a metal", "method": {"name": "r²SCAN", "program": "dft", "known_error": "In our tests on 21 metals, its reflectance near 633 nm missed the measured one by 4 percentage points in the median, but by 19 to 28 in copper, TiN and AuAl₂, and in an earlier test by 38 in VN."}, "notes": ["The spectrum is that of independent particles, without local fields or spin–orbit coupling. The free electrons' damping isn't calculated, but taken as 0.1 eV. The transitions between bands are smeared by 0.1 eV, and their lifetimes, which would smooth peaks and dips, are left out.", "A reflectance is a flat surface's at normal incidence, and the colour is that of its mirror reflection in daylight. They and ε are means over polarisations. The film is free-standing and has that mean ε, and the sunlight is AM1.5G. The sphere is far smaller than the wavelength, and a value for a range is a mean over photon energy. The dip is the lowest clear local minimum from 390 to 750 nm, and its place is only rough.", "The lowest plasmon is taken as the first energy at which ε₁ rises through zero with an ε₂ under 2, or under 5 if that zero is sharp. The strongest peak of energy loss can lie far higher. Over 8 eV ε₁ often grazes zero, so the plasmon can be many eV wide, and another zero could have counted. Its energy hasn't been tested against measurement."], "structure": {"cell": {"a": 4.577, "c": 8.021}, "sites": [["Ba", "1a", 0, 0, 0], ["Ga", "1b", 0, 0, 0.5], ["Ga", "2h", 0.5, 0.5, 0.1624], ["Al", "4i", 0, 0.5, 0.3301]], "relaxed_in": "r²SCAN", "starting_structure": "a calculated one from the Alexandria database"}, "values": {"unscreened_plasma_energy_of_free_electrons_eV": 4.48, "least_unscreened_plasma_energy_over_polarisations_eV": 2.23, "polarisation_of_plasmon_and_onset": "across c", "lowest_plasmon_eV": 12.81, "interband_onset_eV": null, "reflectance_percent": {"450 nm": 68, "550 nm": 60, "633 nm": 64, "650 nm": 65}, "permittivity_at_633_nm": {"ε1": -2.6, "ε2": 26}, "dip_in_reflectance": {"wavelength_nm": 530, "reflectance_percent": 59}, "interband_ε2": {"0.5 eV": 33, "0.75 eV": 33, "1 eV": 39, "1.25 eV": 50, "1.5 eV": 40, "2 eV": 25, "3 eV": 21, "5 eV": 4.5}, "plasmonic_quality_−ε1/ε2_at_633_nm": 0.1, "colour_CIELAB": {"L*": 82, "a*": 5, "b*": -6, "C*": 7}, "sunlight_absorbed_by_an_opaque_piece_percent": 35, "daylight_through_a_10_nm_film_percent": 16, "width_of_hyperbolic_range_eV": 0.0, "absorption_of_a_small_sphere_in_water_um2_per_um3": {"400 to 700 nm": 8.6, "700 to 1350 nm": 2.5}, "mean_interband_ε2_from_800_to_2500_nm": 40}, "ground_state": {"method": "r²SCAN", "program": "dft", "energy_above_hull_meV_per_atom": 32, "magnetic_order": "none"}, "notes_on_the_results": {"notes": ["The free electrons' plasma energy is 4.48 eV (5.3 across c and 2.2 along c). The plasmon is given for light polarised across c, where the crystal conducts best. That polarisation's ε₁ first rises through zero at 0.76 eV, but with an ε₂ of 47 that is too damped to count as a plasmon. The lowest zero that is sharp, or has little loss, is the plasmon at 12.81 eV.", "Up to 8 eV, the mean ε₂ of the transitions between bands has local peaks of 53 at 1.2 eV and 34 at 2.6 eV. For light polarised across c, the ε₂ of the transitions between bands is already over 1 at 0.3 eV, the lowest energy that is looked at, so no onset is given. A clear window, in which it stays under 1 just above the plasmon, is looked for only where the plasmon lies under 5 eV.", "At 633 nm, by axis, ε is −13 + 24i across c and 18 + 30i along c. Depending on the polarisation, it reflects 68% across c and 56% along c, a contrast of 13 points by the unrounded values.", "The absorption of a small sphere of it in water has no strong, clear peak between 0.5 and 5 eV, but rises to 58 μm² per μm³ by 5 eV. The sphere's plasmon needs ε₁ near −3.5 and a small ε₂.", "From 1.20 eV to 2.66 eV, ε₁ is negative for one polarisation and positive for another, and that is the widest of several such stretches. But to count as hyperbolic it has to be larger in size than ε₂ in both, and no such range is 0.05 eV wide. Within that stretch it comes nearest at 1.84 eV, where ε is −17 + 28i across c and 19 + 30i along c."]}, "run_times": {"this_property": ["r²SCAN single point with independent-particle optics (8 atoms, 384 k-points, 192-point k-mesh for the optics, 87 bands, k·p interpolation between the k-points): 50 s on 4 vCPUs (AMD EPYC)."]}}